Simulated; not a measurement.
{"case": "Ga in place of Si at the interface of Ag(111) on Si(111)", "method": "The results below are calculated by density functional theory, and not measured. Each follows the name of its functional. The learned potential PET-MAD relaxed 230 starting structures. From its lowest and displacements of the best, r²SCAN in our DFT code (PAW, 500 eV, Gaussian smearing of 0.1 eV) relaxed 27 to 0.02 eV/Å on a shifted 3×3 k-mesh, and gave the listed sites' values on 6×6. The slab has a dipole correction. Its two ends are held, at the distance that PET-MAD's relaxation or else the clean cell gave, unless r²SCAN's stress across it was over 0.3 GPa and so reset that. HSE06, also in our DFT code, ran on the whole cell at r²SCAN's structures. Its value is its difference from r²SCAN on 4×4, added to r²SCAN's. Taking that on 3×3 instead moves the energies and shifts that are given by up to 0.03 eV. For 4 of HSE06's sites our DFT code warned that a state with a gap or unpaired electrons might lie lower, which wasn't pursued. Band edges are the bulk crystal's in the same functional, placed in the cell by the potential at its atoms. For the lower density, only each region's lowest site, and any undistorted rival of a distorted one, were relaxed again by r²SCAN in a wider cell, with spin where they had it and values on 3×3. The meshes leave a change of under about 0.03 eV between the densities unresolved. A site has spin only where a moment is given. Nothing has spin–orbit coupling.", "check_against_measurements": "This method failed its check against measurements: r²SCAN missed 14 segregation and partition energies at silicides and germanides by 0.46 eV (root mean square), against 0.28 eV for guessing zero, though nearly all of those rest on one study each and about half weren't at equilibrium. Its shifts at the lowest site missed 22 measured changes in the effective barrier, mostly at unknown densities of dopant, by 0.26 eV, against 0.29 eV for guessing no change, and had the right sign for only 11 of the 15 that were 0.1 eV or more. No measurement tested the segregation energy from the semiconductor's interior, which site is lowest, the barriers themselves, or any value in HSE06 or at the lower density.", "numerical_checks": "In 24 cases at contacts, r²SCAN single points in VASP came within 0.08 eV of our DFT code's for one segregation energy each and any shift, and a finer k-mesh moved those by up to 0.04 eV. A longer search found no lower site for that energy but for a form of Se in Si that only a dense sheet can take. A slab thinner by a fifth moved four dopants' energies at one contact by up to 0.07 eV from the semiconductor's interior and 0.13 eV from the metal's.", "limits": "This is one ordered interface at 0 K, with one dopant atom in each cell. It has no steps, dislocations, vacancies, clusters or second phases, which can dominate a real sample, and nothing tests whether so much of the dopant would dissolve.", "interface": "Calculated figures here are r²SCAN's, unless another method is named. Ag (fcc, space group Fm-3m, with a = 4.11 Å before straining) is laid with its (111) face on Si(111), and its [−1 1 0] direction along the semiconductor's [2 1 −3]. The semiconductor has r²SCAN's own lattice, and the contact is strained to fit it, by +0.2% both along that direction and across it. This orientation was picked because it fits a small cell, and needn't be the one in which a real film grows. The Si ends in a plane of 4 Si. The next plane has 7 Ag, and the one over it 7 Ag. The bonds from the semiconductor to the contact, up to 1.2 times the sum of the covalent radii, are 7 Si–Ag of 2.46 to 2.68 Å. The slab has 29 Å of the semiconductor under 14 Å of the contact. The contact's far face is held on the strained crystal's sites, and is bare. Hydrogen closes every bond of the semiconductor's far face. In r²SCAN the Fermi level lies in or close to the valence band, so carriers bend the bands, by 0.04 eV between a depth of 8 Å and where the barrier is read. The learned potential PET-MAD searched over where the contact begins and how the two lie, with single atoms of Ag added or removed, and r²SCAN relaxed 4 of its lowest structures. The lowest of those was taken. Short anneals with that potential then found no lower arrangement of the same atoms. The search may have missed a lower structure, and kept only abrupt ones, so any mixing or further reaction of the two crystals is left out. The structure wasn't compared with a measured one.", "definitions": "The segregation energy is that of the cell with Ga on the lowest site found at the interface, less that with it on the lowest found in one side's interior, both in place of Si. It is negative where the dopant prefers the interface, which reaches from about 4.5 Å under the boundary to 4.7 Å over it. The boundary is the height at which Si, below, meets Ag. The energies in sites count from that lowest site at the interface. Every cell is neutral and has one dopant, so in an interior too the dopants form a sheet. Its carriers can pass to the other side, 1 to 2 nm away, so that reference isn't a bulk crystal's at a set Fermi level. The shift is the doped cell's barrier for electrons less the clean cell's, from the electrostatic potential at the deep atoms of each side, so that it includes any band bending in the first 1 to 2 nm. The barrier for holes changes by as much the other way. A barrier lies between the Fermi level and a band edge of bulk Si, and is negative where the Fermi level is in that band. Ga was also tried in place of Ag or as an interstitial, with DFT only where the potential put that near the lowest. Sites that replace different atoms are compared at the chemical potentials that the crystals Si and Ag set.", "warnings": ["Some of these results are doubtful; see the notes after them."], "dopant_density_in_1e14_per_cm2": 1.95, "segregation_energy_eV": {"from the interior of Si": {"r2SCAN": -0.48, "HSE06": -0.67}}, "electron_barrier_shift_eV": {"r2SCAN": -0.05, "HSE06": -0.04}, "lowest_site_at_the_interface": {"relaxed_in": "r2SCAN", "place": "the first atomic layer of Si", "sort": "in place of Si", "height_over_the_boundary_A": -1.2, "neighbours": "3 Si at 2.37 Å and 3 Ag at 2.72 to 3.19 Å", "replaces_atom": 84}, "barriers_eV": {"r2SCAN": {"clean": {"for electrons": 0.64, "for holes": 0.14}, "doped": {"for electrons": 0.59, "for holes": 0.19}}, "HSE06": {"clean": {"for electrons": 0.91, "for holes": 0.24}, "doped": {"for electrons": 0.87, "for holes": 0.28}}}, "at_a_lower_density_in_r2SCAN": {"dopant_density_in_1e14_per_cm2": 0.65, "segregation_energy_eV": {"from the interior of Si": -0.56}, "electron_barrier_shift_eV": -0.01, "neighbours_at_the_interface": "3 Si at 2.39 to 2.40 Å and 2 Ag at 2.73 to 2.75 Å"}, "over_all_sorts_of_site_in_r2SCAN": {"lowest_sort": {"at the interface": "in place of Ag", "inside Si": "in place of Si", "inside Ag": "in place of Ag"}, "segregation_energy_eV": {"from the interior of Si": -0.98, "from the interior of Ag": -0.3}, "electron_barrier_shift_eV": 0.02}, "sites": [{"relaxed_in": "r2SCAN", "place": "the interior of Si", "sort": "in place of Si", "height_over_the_boundary_A": -14.6, "neighbours": "4 Si at 2.37 to 2.39 Å", "replaces_atom": 36, "counts_as_the_interface": false, "energy_eV": {"r2SCAN": 0.48, "HSE06": 0.67}, "raises_the_upper_ends_levels_against_the_lowers_by_eV": {"r2SCAN": -0.19}}, {"relaxed_in": "r2SCAN", "place": "the sixth atomic layer of Si", "sort": "in place of Si", "height_over_the_boundary_A": -8.3, "neighbours": "4 Si at 2.36 to 2.39 Å", "replaces_atom": 40, "counts_as_the_interface": false, "energy_eV": {"r2SCAN": 0.44}}, {"relaxed_in": "r2SCAN", "place": "the third atomic layer of Si", "sort": "in place of Si", "height_over_the_boundary_A": -4.3, "neighbours": "4 Si at 2.35 to 2.45 Å", "replaces_atom": 70, "counts_as_the_interface": true, "energy_eV": {"r2SCAN": 0.32, "HSE06": 0.42}, "electron_barrier_shift_eV": {"r2SCAN": 0.0, "HSE06": 0.03}}, {"relaxed_in": "r2SCAN", "place": "the second atomic layer of Si", "sort": "in place of Si", "height_over_the_boundary_A": -1.9, "neighbours": "4 Si at 2.37 to 2.45 Å and 1 Ag at 3.16 Å", "replaces_atom": 75, "counts_as_the_interface": true, "energy_eV": {"r2SCAN": 0.26}, "electron_barrier_shift_eV": {"r2SCAN": -0.07}}, {"relaxed_in": "r2SCAN", "place": "the second atomic layer of Si", "sort": "in place of Si", "height_over_the_boundary_A": -1.9, "neighbours": "4 Si at 2.37 to 2.45 Å", "replaces_atom": 71, "counts_as_the_interface": true, "energy_eV": {"r2SCAN": 0.21}, "electron_barrier_shift_eV": {"r2SCAN": -0.08}}, {"relaxed_in": "r2SCAN", "place": "the first atomic layer of Si", "sort": "in place of Si", "height_over_the_boundary_A": -1.3, "neighbours": "3 Si at 2.35 to 2.36 Å and 1 Ag at 2.63 Å", "replaces_atom": 76, "counts_as_the_interface": true, "energy_eV": {"r2SCAN": 0.08, "HSE06": 0.06}, "electron_barrier_shift_eV": {"r2SCAN": -0.05, "HSE06": -0.05}}, {"relaxed_in": "r2SCAN", "place": "the first atomic layer of Si", "sort": "in place of Si", "height_over_the_boundary_A": -1.2, "neighbours": "3 Si at 2.37 Å and 3 Ag at 2.72 to 3.19 Å", "replaces_atom": 84, "counts_as_the_interface": true, "energy_eV": {"r2SCAN": 0.0, "HSE06": 0.0}, "electron_barrier_shift_eV": {"r2SCAN": -0.05, "HSE06": -0.04}}, {"relaxed_in": "r2SCAN", "place": "the first atomic layer of Ag", "sort": "in place of Ag", "height_over_the_boundary_A": 1.3, "neighbours": "1 Si at 2.46 Å and 9 Ag at 2.75 to 2.93 Å", "replaces_atom": 100, "counts_as_the_interface": true, "energy_eV": {"r2SCAN": -0.51, "HSE06": -0.71}, "electron_barrier_shift_eV": {"r2SCAN": 0.02, "HSE06": -0.02}}, {"relaxed_in": "r2SCAN", "place": "the interior of Ag", "sort": "in place of Ag", "height_over_the_boundary_A": 8.3, "neighbours": "12 Ag at 2.86 to 2.91 Å", "replaces_atom": 106, "counts_as_the_interface": false, "energy_eV": {"r2SCAN": -0.2}}], "change_in_an_electrons_potential_energy": {"about": "In r²SCAN, with the dopant on that lowest site: the median over the other atoms in slices of 4 Å, against the deep atoms of Si.", "height_over_the_boundary_A": [-30, -27, -22, -17, -14, -10, -6, -2, 2, 6, 9, 14], "eV": [0.0, 0.0, 0.0, 0.0, 0.0, 0.01, 0.04, 0.16, 0.04, 0.05, 0.05, 0.05]}, "structures": {"about": "Cartesian positions in Å, both relaxed in r²SCAN. The doped one has the lowest site at the interface, and began from PET-MAD's relaxed structure. Atoms count from 1.", "cell": [[7.6993, 0.0, 0.0], [-3.8496, 6.6678, 0.0], [0.0, 0.0, 60.0316]], "boundary_z": 38.22, "held_atoms": [1, 2, 8, 9, 15, 16, 22, 23, 29, 30, 31, 32, 109, 113, 117, 121, 125, 129, 133], "clean": ["Si -1.915 3.324 7.995", "Si 0.009 4.435 8.755", "Si 0.009 4.437 11.108", "Si 1.933 5.549 11.894", "Si 1.932 5.551 14.250", "Si -3.843 6.662 15.036", "Si -3.843 6.664 17.392", "Si -3.840 6.658 7.995", "Si 1.934 1.101 8.755", "Si 1.934 1.103 11.108", "Si 3.858 2.215 11.894", "Si 3.857 2.217 14.250", "Si -1.918 3.329 15.035", "Si -1.919 3.330 17.392", "Si 1.934 3.324 7.995", "Si 3.859 4.435 8.755", "Si 3.859 4.437 11.108", "Si -1.916 5.549 11.894", "Si -1.917 5.551 14.250", "Si 0.007 6.663 15.035", "Si 0.006 6.664 17.392", "Si 0.010 6.658 7.995", "Si 5.784 1.101 8.755", "Si 5.783 1.103 11.108", "Si 0.008 2.215 11.894", "Si 0.008 2.217 14.250", "Si 1.932 3.329 15.035", "Si 1.931 3.330 17.392", "H -1.915 3.324 6.500", "H -3.840 6.658 6.500", "H 1.934 3.324 6.500", "H 0.009 6.658 6.500", "Si 1.931 1.108 18.177", "Si 1.930 1.110 20.534", "Si 3.854 2.222 21.320", "Si 3.853 2.224 23.677", "Si -1.922 3.336 24.462", "Si -1.923 3.337 26.819", "Si 0.001 4.449 27.607", "Si -0.001 4.452 29.965", "Si 1.927 5.562 30.749", "Si 0.006 4.442 18.176", "Si 0.005 4.444 20.533", "Si 1.929 5.556 21.319", "Si 1.927 5.558 23.675", "Si -3.847 6.670 24.459", "Si -3.848 6.671 26.814", "Si 1.924 1.116 27.602", "Si 1.921 1.120 29.959", "Si 3.849 2.230 30.734", "Si 5.780 1.108 18.177", "Si 5.779 1.110 20.534", "Si 0.004 2.222 21.319", "Si 0.003 2.225 23.675", "Si 1.927 3.336 24.462", "Si 1.926 3.339 26.819", "Si 3.852 4.451 27.602", "Si 3.852 4.455 29.959", "Si -1.925 5.568 30.750", "Si 3.855 4.442 18.177", "Si 3.854 4.444 20.534", "Si -1.920 5.556 21.319", "Si -1.922 5.557 23.675", "Si 0.002 6.669 24.462", "Si 0.000 6.671 26.819", "Si 5.776 1.114 27.602", "Si 5.774 1.115 29.958", "Si -0.005 2.229 30.749", "Si 1.925 5.559 33.109", "Si -0.005 0.009 33.897", "Si -0.013 0.021 36.270", "Si 1.930 1.106 37.077", "Si 3.845 2.232 33.087", "Si -1.943 3.350 33.884", "Si -1.956 3.375 36.251", "Si -0.011 4.467 37.017", "Si -1.926 5.574 33.111", "Si 3.857 0.017 33.883", "Si 3.863 0.029 36.250", "Si 5.776 1.165 37.079", "Si -0.014 2.231 33.110", "Si 1.921 3.329 33.880", "Si 1.904 3.327 36.244", "Si 3.799 4.464 37.074", "Ag 4.427 0.705 39.308", "Ag 5.481 2.011 41.710", "Ag -1.100 3.252 44.091", "Ag -0.614 1.641 39.350", "Ag 0.543 2.901 41.732", "Ag 1.641 4.208 44.094", "Ag 4.916 3.604 39.313", "Ag -1.683 4.846 41.733", "Ag -0.564 6.104 44.093", "Ag 2.762 5.418 39.343", "Ag -0.016 0.070 41.738", "Ag 1.103 1.340 44.098", "Ag 2.156 2.571 39.295", "Ag 3.257 3.866 41.704", "Ag 4.379 5.150 44.101", "Ag -0.016 4.507 39.480", "Ag 1.101 5.802 41.734", "Ag 6.042 0.404 44.100", "Ag -2.186 6.464 39.361", "Ag 2.770 1.017 41.707", "Ag 3.848 2.300 44.085", "Ag 0.003 4.527 46.457", "Ag 1.103 5.784 48.823", "Ag 6.060 0.388 51.181", "Ag -0.531 1.673 53.532", "Ag 2.749 5.483 46.462", "Ag 0.002 0.071 48.822", "Ag 1.104 1.348 51.182", "Ag 2.219 2.625 53.532", "Ag 4.395 0.718 46.462", "Ag 5.506 1.974 48.826", "Ag -1.091 3.251 51.180", "Ag 0.019 4.530 53.532", "Ag 2.203 2.622 46.462", "Ag 3.310 3.883 48.824", "Ag 4.417 5.159 51.182", "Ag -2.181 6.435 53.532", "Ag -2.196 6.423 46.461", "Ag 2.751 1.024 48.826", "Ag 3.861 2.298 51.180", "Ag 4.969 3.578 53.532", "Ag -0.540 1.668 46.462", "Ag 0.559 2.931 48.825", "Ag 1.664 4.202 51.183", "Ag 2.769 5.483 53.532", "Ag 4.953 3.564 46.459", "Ag -1.644 4.833 48.823", "Ag -0.538 6.114 51.182", "Ag 4.419 0.720 53.532"], "doped": ["Si -1.915 3.324 7.988", "Si 0.009 4.435 8.748", "Si 0.002 4.430 11.104", "Si 1.926 5.541 11.891", "Si 1.920 5.537 14.249", "Si -3.856 6.648 15.036", "Si -3.862 6.645 17.394", "Si -3.840 6.658 7.988", "Si 1.934 1.101 8.748", "Si 1.927 1.096 11.104", "Si 3.850 2.207 11.891", "Si 3.845 2.203 14.249", "Si -1.931 3.314 15.035", "Si -1.937 3.311 17.394", "Si 1.934 3.324 7.988", "Si 3.859 4.435 8.748", "Si 3.852 4.430 11.104", "Si -1.924 5.541 11.891", "Si -1.930 5.537 14.249", "Si -0.006 6.648 15.036", "Si -0.012 6.645 17.394", "Si 0.010 6.658 7.988", "Si 5.784 1.101 8.748", "Si 5.777 1.096 11.104", "Si 0.001 2.207 11.891", "Si -0.005 2.203 14.249", "Si 1.919 3.314 15.035", "Si 1.913 3.311 17.394", "H -1.915 3.324 6.493", "H -3.840 6.658 6.493", "H 1.934 3.324 6.493", "H 0.009 6.658 6.493", "Si 1.912 1.088 18.181", "Si 1.906 1.084 20.539", "Si 3.830 2.195 21.327", "Si 3.824 2.192 23.686", "Si -1.951 3.303 24.472", "Si -1.956 3.298 26.831", "Si -0.034 4.411 27.621", "Si -0.040 4.408 29.981", "Si 1.888 5.515 30.767", "Si -0.013 4.422 18.180", "Si -0.019 4.418 20.538", "Si 1.905 5.529 21.325", "Si 1.899 5.525 23.684", "Si -3.876 6.637 24.469", "Si -3.881 6.633 26.826", "Si 1.891 1.076 27.614", "Si 1.885 1.074 29.973", "Si 3.811 2.185 30.752", "Si 5.761 1.088 18.181", "Si 5.756 1.084 20.540", "Si -0.020 2.195 21.326", "Si -0.025 2.192 23.684", "Si 1.898 3.303 24.473", "Si 1.893 3.300 26.832", "Si 3.818 4.412 27.617", "Si 3.814 4.410 29.975", "Si -1.965 5.523 30.770", "Si 3.836 4.422 18.181", "Si 3.831 4.418 20.539", "Si -1.945 5.529 21.325", "Si -1.951 5.525 23.683", "Si -0.028 6.636 24.470", "Si -0.033 6.632 26.828", "Si 5.741 1.073 27.613", "Si 5.734 1.068 29.971", "Si -0.044 2.181 30.756", "Si 1.883 5.507 33.130", "Si -0.051 -0.040 33.925", "Si -0.078 -0.006 36.305", "Si 1.866 1.056 37.066", "Si 3.807 2.181 33.108", "Si -1.977 3.297 33.902", "Si -1.985 3.309 36.271", "Si -0.067 4.402 37.010", "Si -1.972 5.524 33.134", "Si 3.814 -0.036 33.902", "Si 3.813 -0.021 36.270", "Si 5.735 1.124 37.078", "Si -0.058 2.176 33.115", "Si 1.875 3.273 33.890", "Si 1.812 3.253 36.256", "Ga 3.742 4.396 37.005", "Ag 4.467 0.768 39.332", "Ag 5.534 2.054 41.717", "Ag -1.074 3.299 44.083", "Ag -0.551 1.708 39.317", "Ag 0.586 2.952 41.719", "Ag 1.676 4.247 44.067", "Ag 4.983 3.650 39.313", "Ag -1.644 4.903 41.733", "Ag -0.541 6.152 44.094", "Ag 2.791 5.504 39.335", "Ag 0.014 0.125 41.739", "Ag 1.127 1.386 44.092", "Ag 2.219 2.667 39.208", "Ag 3.301 3.923 41.653", "Ag 4.405 5.189 44.083", "Ag 0.021 4.566 39.474", "Ag 1.123 5.855 41.738", "Ag 6.064 0.444 44.100", "Ag -2.151 6.525 39.369", "Ag 2.798 1.081 41.697", "Ag 3.872 2.351 44.064", "Ag 0.027 4.559 46.443", "Ag 1.114 5.807 48.817", "Ag 6.068 0.400 51.178", "Ag -0.531 1.673 53.532", "Ag 2.766 5.511 46.454", "Ag 0.014 0.093 48.815", "Ag 1.112 1.360 51.178", "Ag 2.219 2.625 53.532", "Ag 4.416 0.756 46.449", "Ag 5.519 1.996 48.822", "Ag -1.081 3.262 51.180", "Ag 0.019 4.530 53.532", "Ag 2.220 2.655 46.453", "Ag 3.322 3.905 48.820", "Ag 4.423 5.170 51.178", "Ag -2.181 6.435 53.532", "Ag -2.181 6.451 46.452", "Ag 2.766 1.044 48.819", "Ag 3.867 2.310 51.178", "Ag 4.969 3.578 53.532", "Ag -0.523 1.702 46.450", "Ag 0.569 2.952 48.819", "Ag 1.672 4.215 51.180", "Ag 2.769 5.483 53.532", "Ag 4.970 3.598 46.452", "Ag -1.629 4.854 48.818", "Ag -0.531 6.124 51.181", "Ag 4.419 0.720 53.532"]}, "notes_on_the_results": {"warnings": ["At the interface r²SCAN puts Ga 0.51 eV lower in place of Ag, so the main values aren't those of its lowest site."]}, "run_times": ["r²SCAN relaxation in our DFT code, 28 runs (133 atoms): 181 to 444 s each on 16 vCPUs (AMD EPYC, Intel Xeon).", "search of the dopant's sites with the learned potential PET-MAD (133 atoms): 692 s on 16 vCPUs (AMD EPYC).", "r²SCAN single point in our DFT code, 27 runs (1 to 133 atoms): 3 to 607 s each on 16 vCPUs (AMD EPYC, Intel Xeon).", "run in our DFT code that needed a larger machine, 6 runs (133 atoms): 319 to 477 s each on 32 vCPUs (AMD EPYC).", "HSE06 single point in our DFT code, 6 runs (133 atoms): 262 to 657 s each on 60 vCPUs (AMD EPYC, Intel Xeon).", "HSE06 single point in our DFT code, 6 runs (133 atoms): 216 to 318 s each on 32 vCPUs (AMD EPYC).", "HSE06 single point in our DFT code (2 atoms): 7 s on 16 vCPUs (AMD EPYC).", "HSE06 single point in our DFT code (1 atoms): 29 s on 16 vCPUs (AMD EPYC).", "r²SCAN relaxation in our DFT code, 3 runs (399 atoms): 496 to 1,569 s each on 32 vCPUs (AMD EPYC).", "r²SCAN single point in our DFT code, 3 runs (399 atoms): 264 to 878 s each on 32 vCPUs (AMD EPYC).", "r²SCAN band edges of a bulk crystal in our DFT code, 2 runs (2 atoms): 5 s each on 16 vCPUs (AMD EPYC).", "HSE06 band edges of a bulk crystal in our DFT code (2 atoms): 7 s on 16 vCPUs (AMD EPYC)."]}